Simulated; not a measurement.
{"material": "amorphous Cu₇₄Y₂₆", "nominal_atomic_percent": {"Cu": 74.0, "Y": 26.0}, "how_its_cells_were_made": "The learned potential PET-MAD-S 1.6 cooled 6 melts of about 100 atoms (starting temperature 1500 to 1700 K) at 12 to 13 K/ps, with its pressure corrected to DFT's, to 45% of their starting temperature, and then to 300 K in a few ps. VASP, in r²SCAN at one k-point, without spin, then relaxed each glass's atoms and volume at 0 K. So fast a quench leaves more disorder than a real glass has, and the composition may really crystallise or unmix.", "cell": "Number 1 of 6. One cell's values scatter about the glass's.", "atoms_in_the_cell": {"Cu": 74, "Y": 26}, "structure": {"method": "A learned potential's quench, relaxed in r²SCAN by VASP.", "cubic_cell_side_angstrom": 11.797, "positions_angstrom": {"Cu": [[4.56, 11.61, 10.06], [7.99, 6.48, 4.37], [4.72, 0.05, 5.42], [4.37, 0.92, 7.87], [11.34, 8.9, 10.48], [0.68, 7.8, 2.93], [0.96, 11.13, 4.59], [4.32, 2.5, 4.08], [4.9, 4.41, 0.65], [2.23, 7.77, 11.07], [5.28, 6.67, 4.3], [5.38, 2.42, 6.29], [8.23, 9.34, 0.39], [3.11, 0.23, 3.54], [4.5, 9.03, 4.6], [7.94, 9.85, 7.66], [0.57, 3.88, 0.04], [0.05, 1.73, 0.78], [2.63, 5.33, 0.17], [9.31, 3.23, 3.49], [1.55, 5.45, 2.41], [8.71, 3.28, 9.66], [10.4, 4.96, 10.25], [11.38, 9.96, 3.01], [11.44, 3.13, 5.11], [2.56, 11.11, 8.32], [1.18, 11.63, 1.98], [7.75, 5.26, 8.81], [3.52, 3.35, 8.04], [6.65, 8.08, 5.81], [9.82, 8.21, 3.7], [8.53, 4.33, 5.41], [0.12, 11.33, 9.16], [0.44, 2.13, 8.09], [6.87, 0.5, 6.96], [4.52, 1.65, 11.71], [7.09, 4.62, 11.19], [3.83, 4.83, 3.24], [7.02, 11.63, 9.39], [3.7, 4.18, 5.64], [9.29, 1.92, 5.7], [10.55, 9.43, 8.14], [11.06, 6.93, 9.03], [8.97, 10.74, 2.48], [5.05, 1.28, 2.19], [5.74, 8.64, 0.28], [0.52, 10.63, 6.89], [11.69, 3.61, 2.5], [6.71, 10.4, 5.28], [1.72, 10.15, 10.56], [8.84, 6.49, 1.91], [11.38, 0.89, 6.17], [6.49, 6.41, 0.91], [8.52, 1.35, 11.02], [3.18, 5.72, 7.52], [2.74, 10.06, 5.91], [0.07, 8.57, 5.39], [0.22, 6.41, 6.83], [4.05, 9.25, 10.3], [0.94, 9.28, 0.98], [10.99, 2.34, 10.26], [6.73, 7.57, 8.26], [6.7, 2.56, 0.75], [8.63, 1.31, 1.74], [7.69, 2.87, 7.26], [1.35, 4.22, 6.61], [4.45, 7.57, 6.76], [3.6, 3.65, 10.54], [2.32, 9.58, 3.37], [1.75, 3.82, 4.21], [5.28, 10.84, 3.2], [10.21, 8.61, 1.36], [8.96, 10.04, 9.91], [6.6, 9.31, 10.01]], "Y": [[5.14, 10.02, 7.65], [1.72, 8.39, 8.23], [10.94, 1.03, 3.36], [2.58, 2.69, 1.72], [3.51, 10.71, 0.93], [11.73, 6.6, 0.42], [9.47, 3.72, 0.7], [6.6, 4.43, 2.97], [1.37, 4.9, 9.41], [10.34, 4.12, 7.55], [9.61, 10.49, 5.41], [6.69, 11.47, 0.44], [10.86, 5.74, 4.11], [2.01, 1.33, 10.24], [3.71, 7.33, 1.82], [10.62, 11.2, 0.1], [6.0, 2.56, 9.49], [2.32, 1.5, 6.03], [2.42, 6.81, 4.97], [9.47, 0.67, 8.36], [6.11, 5.22, 6.62], [8.55, 7.17, 10.63], [4.79, 6.45, 10.04], [7.01, 8.61, 2.89], [7.11, 1.18, 4.14], [9.18, 7.3, 6.83]]}}, "density": {"method": "The volume that VASP's r²SCAN gave after the learned potential's quench.", "known_error": "Against 31 measured amorphous metals it was 3% high on average, and its root-mean-square error in a change was 9%.", "g_per_cm3": 7.09}, "resistivity": {"method": "Calculated by the Kubo–Greenwood formula, in r²SCAN without spin, by our plane-wave PAW DFT code, at 500 eV on a shifted 3×3×3 mesh. The formula's delta function is broadened to a half-width of 0.1 eV at 1/e of its height. The conductivity is averaged over the axes. The structure is VASP's relaxed one, with no thermal motion, so the temperature enters only by the Fermi function. Spin–orbit coupling, localisation beyond the cell, and a real sample's impurities, voids and surfaces are left out.", "known_error": "It narrowly missed our bar on 93 measured amorphous metals with under 40% of Mn, Fe and Co. It was about 10% low on average, and the root-mean-square error of the logarithm was 26% (32% among films), against 53% for one constant. By a split made afterwards, the 71 that are based on transition metals give 21% against 28%, with 83% of clearly different pairs in the right order, where our bar is 85%. All ten that measure over 300 µΩ cm came out at 0.4 to 0.7 of that. Only one of the 93 held nitrogen, and none was a boride or phosphide of an early transition metal.", "at_300_k_microohm_cm": 111.0, "at_other_broadenings_microohm_cm": {"0.05 eV": 120.0, "0.2 eV": 111.0, "0.4 eV": 120.0}, "notes_on_the_results": {"cautions": ["Among the checked alloys that were calculated at 100 to 200 µΩ cm, one constant did as well as this method (22%), so a small difference from another such alloy may not be real."]}}, "density_of_states": {"method": "Our sums over the same levels, in r²SCAN without spin, by our plane-wave PAW DFT code, each broadened by exp(−x²/s²) with s = 0.15 eV, and counting both spins.", "known_error": "It wasn't checked against measurements. A measured Sommerfeld coefficient is larger than the bare one, by the electrons' coupling to vibrations and spins.", "at_the_fermi_level_per_ev_and_atom": 0.51}, "run_times": ["r²SCAN ground state and Kubo–Greenwood sums in our DFT code (100 atoms): 369 s on 16 vCPUs (AMD EPYC)."]}